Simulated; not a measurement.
{"case": "C in place of Ge or Si at the interface of Si₀.₅Ge₀.₅ on Si(001)", "method": "The results below are calculated by density functional theory, and not measured. Each follows the name of its functional. The learned potential PET-MAD relaxed 227 starting structures. From its lowest, r²SCAN in our DFT code (PAW, 500 eV, Gaussian smearing of 0.1 eV) relaxed 11 to 0.02 eV/Å on a shifted 3×3 k-mesh, and gave the listed sites' values on 6×6. The cell keeps the clean superlattice's size. HSE06, also in our DFT code, ran on the whole cell at r²SCAN's structures. Its value is its difference from r²SCAN on 3×3, added to r²SCAN's. Taking that on 2×2 instead moves the energies and shifts that are given by up to 0.01 eV. Band edges are the bulk crystal's in the same functional, placed in the cell by the potential at its atoms. For the lower density, only each region's lowest site, and any undistorted rival of a distorted one, were relaxed again by r²SCAN in a wider cell, with spin where they had it and values on 3×3. The meshes leave a change of under about 0.03 eV between the densities unresolved. A site has spin only where a moment is given. Nothing has spin–orbit coupling.", "check_against_measurements": "Eight partition energies, of B, P and As between Si or Ge and SiGe and of Be and Zn at junctions on GaAs and InP, were compared with values worked out from measured concentrations, after scaling to the measured alloy where that differed. r²SCAN had the preferred side right in all eight and missed them by 0.05 eV (root mean square), and HSE06 by 0.07 eV, against 0.12 eV for guessing no preference. Arsenic was tested only against Ge, and the values on Si are means over two ordered alloys, of which that with 25% Ge gave P no preference. No measurement tested the segregation energies to the interface itself, the shifts, the offsets, any interstitial, any other dopant or host, or any other sort of junction.", "numerical_checks": "In 13 cases at such junctions, r²SCAN single points in VASP came within 0.02 eV of our DFT code's for one segregation energy each and any shift, and a finer k-mesh moved those by up to 0.02 eV. A longer search found no lower site for that energy. In eight more, with Li, Na, Cu, Br, Tl, Pb, Sc and Cd, r²SCAN in VASP came within 0.03 eV.", "limits": "This is one ordered interface at 0 K, with one dopant atom in each cell. It has no steps, dislocations, vacancies, clusters or second phases, which can dominate a real sample, and nothing tests whether so much of the dopant would dissolve.", "interface": "Calculated figures here are r²SCAN's, unless another method is named. The cell is a coherent (001) superlattice of 27 Å of Si and 28 Å of Si₀.₅Ge₀.₅, in the diamond structure, at r²SCAN's lattice constant of Si (a = 5.444 Å). The Si₀.₅Ge₀.₅ is compressed by 1.9% in the plane. The Si₀.₅Ge₀.₅ is an ordered stand-in for the random alloy, in which every atom has two Ge and two Si neighbours. The atoms and the period were relaxed in r²SCAN from the ideal lattice's sites. No intermixed or stepped interface was tried, and there are no dislocations.", "definitions": "The segregation energy is that of the cell with C on the lowest site found at the interface, less that with it on the lowest found in one side's interior, both in place of Ge or Si. It is negative where the dopant prefers the interface, which reaches from about 3.6 Å under the boundary to 2.8 Å over it. The boundary is the height at which Si, below, meets Si₀.₅Ge₀.₅. The energies in sites count from that lowest site at the interface. Every cell is neutral and has one dopant, so in an interior too the dopants form a sheet. Its carriers can pass to the other side, 1 to 2 nm away, so that reference isn't a bulk crystal's at a set Fermi level. The shift is the rise that the dopant gives to the bands of Si₀.₅Ge₀.₅ against those of Si, from the electrostatic potential at each side's deep atoms, followed along its slope to the boundary. Only one of the cell's two interfaces is doped. An offset is the edge of Si₀.₅Ge₀.₅ less that of Si. C was also tried as an interstitial, with DFT only where the potential put that near the lowest. Sites that replace different atoms are compared at the chemical potentials that the crystals Si and SiGe set.", "warnings": ["The alloy is one ordered arrangement. In r²SCAN two such alloys on Si departed from a steady trend with Ge by about 0.1 eV in the conduction offset and 0.06 eV in donors' energies, so smaller values needn't have a random alloy's sign."], "dopant_density_in_1e14_per_cm2": 1.69, "segregation_energy_eV": {"from the interior of Si": {"r2SCAN": -0.05, "HSE06": -0.04}, "from the interior of Si₀.₅Ge₀.₅": {"r2SCAN": -0.21, "HSE06": -0.2}}, "band_offset_shift_eV": {"r2SCAN": 0.0, "HSE06": 0.0}, "lowest_site_at_the_interface": {"relaxed_in": "r2SCAN", "place": "the second atomic layer of Si", "sort": "in place of Si", "height_over_the_boundary_A": -2.1, "neighbours": "4 Si at 2.03 Å", "replaces_atom": 73}, "partition_energy_eV": {"inside Si₀.₅Ge₀.₅ less inside Si": {"r2SCAN": 0.17, "HSE06": 0.15}}, "band_offsets_eV": {"r2SCAN": {"clean": {"valence": 0.33, "conduction": 0.1}, "doped": {"valence": 0.33, "conduction": 0.1}}, "HSE06": {"clean": {"valence": 0.38, "conduction": 0.08}, "doped": {"valence": 0.38, "conduction": 0.08}}}, "at_a_lower_density_in_r2SCAN": {"dopant_density_in_1e14_per_cm2": 0.84, "segregation_energy_eV": {"from the interior of Si": -0.05, "from the interior of Si₀.₅Ge₀.₅": -0.18}, "band_offset_shift_eV": 0.0, "neighbours_at_the_interface": "4 Si at 2.01 to 2.02 Å"}, "sites": [{"relaxed_in": "r2SCAN", "place": "the interior of Si", "sort": "in place of Si", "height_over_the_boundary_A": -14.3, "neighbours": "4 Si at 2.03 Å", "replaces_atom": 37, "counts_as_the_interface": false, "energy_eV": {"r2SCAN": 0.05, "HSE06": 0.04}}, {"relaxed_in": "r2SCAN", "place": "the sixth atomic layer of Si", "sort": "in place of Si", "height_over_the_boundary_A": -7.5, "neighbours": "4 Si at 2.03 Å", "replaces_atom": 57, "counts_as_the_interface": false, "energy_eV": {"r2SCAN": 0.04}}, {"relaxed_in": "r2SCAN", "place": "the third atomic layer of Si", "sort": "in place of Si", "height_over_the_boundary_A": -3.4, "neighbours": "4 Si at 2.03 Å", "replaces_atom": 69, "counts_as_the_interface": true, "energy_eV": {"r2SCAN": 0.0, "HSE06": 0.0}, "band_offset_shift_eV": {"r2SCAN": 0.0, "HSE06": 0.0}}, {"relaxed_in": "r2SCAN", "place": "the second atomic layer of Si", "sort": "in place of Si", "height_over_the_boundary_A": -2.1, "neighbours": "4 Si at 2.03 Å", "replaces_atom": 73, "counts_as_the_interface": true, "energy_eV": {"r2SCAN": 0.0, "HSE06": 0.0}, "band_offset_shift_eV": {"r2SCAN": 0.0, "HSE06": 0.0}}, {"relaxed_in": "r2SCAN", "place": "the first atomic layer of Si", "sort": "in place of Si", "height_over_the_boundary_A": -0.7, "neighbours": "3 Si at 2.00 to 2.02 Å and 1 Ge at 2.14 Å", "replaces_atom": 79, "counts_as_the_interface": true, "energy_eV": {"r2SCAN": 0.12}, "band_offset_shift_eV": {"r2SCAN": -0.02}}, {"relaxed_in": "r2SCAN", "place": "the first atomic layer of Si₀.₅Ge₀.₅", "sort": "in place of Si", "height_over_the_boundary_A": 0.7, "neighbours": "3 Si at 2.00 to 2.02 Å and 1 Ge at 2.14 Å", "replaces_atom": 83, "counts_as_the_interface": true, "energy_eV": {"r2SCAN": 0.08}, "band_offset_shift_eV": {"r2SCAN": -0.02}}, {"relaxed_in": "r2SCAN", "place": "the interior of Si₀.₅Ge₀.₅", "sort": "in place of Ge", "height_over_the_boundary_A": 13.3, "neighbours": "2 Si at 1.99 to 2.00 Å and 2 Ge at 2.12 Å", "replaces_atom": 117, "counts_as_the_interface": false, "energy_eV": {"r2SCAN": 0.21, "HSE06": 0.2}}, {"relaxed_in": "r2SCAN", "place": "the interior of Si₀.₅Ge₀.₅", "sort": "in place of Si", "height_over_the_boundary_A": 13.3, "neighbours": "2 Si at 1.99 to 2.00 Å and 2 Ge at 2.12 Å", "replaces_atom": 119, "counts_as_the_interface": false, "energy_eV": {"r2SCAN": 0.23}}], "change_in_an_electrons_potential_energy": {"about": "In r²SCAN, with the dopant on that lowest site: the median over the other atoms in slices of 4 Å, against the deep atoms of Si.", "height_over_the_boundary_A": [-26, -22, -18, -14, -10, -6, -2, 2, 6, 11, 14, 18, 22, 26], "eV": [0.0, 0.0, 0.0, 0.0, 0.0, 0.02, -0.03, 0.03, 0.0, 0.0, 0.0, 0.0, 0.0, 0.0]}, "structures": {"about": "Cartesian positions in Å, both relaxed in r²SCAN. The doped one has the lowest site at the interface, and began from PET-MAD's relaxed structure. Atoms count from 1.", "cell": [[7.6995, 0.0, 0.0], [0.0, 7.6995, 0.0], [0.0, 0.0, 55.3415]], "boundary_z": 27.25, "clean": ["Si 0.008 -0.029 0.707", "Si 3.858 3.821 0.707", "Si 3.843 0.025 0.694", "Si -0.007 3.874 0.694", "Si 1.928 0.006 2.065", "Si 5.778 3.856 2.066", "Si 5.772 -0.008 2.053", "Si 1.922 3.841 2.052", "Si 1.918 1.927 3.427", "Si 5.767 5.777 3.427", "Si 1.932 5.771 3.414", "Si 5.782 1.921 3.414", "Si 3.852 1.925 4.776", "Si 0.003 5.775 4.775", "Si 3.846 5.772 4.788", "Si -0.003 1.922 4.788", "Si 0.001 -0.004 6.144", "Si 3.850 3.846 6.144", "Si 3.849 0.001 6.142", "Si -0.001 3.851 6.142", "Si 1.925 0.000 7.505", "Si 5.775 3.850 7.505", "Si 5.774 -0.003 7.503", "Si 1.924 3.847 7.503", "Si 1.923 1.924 8.866", "Si 5.773 5.774 8.866", "Si 1.926 5.773 8.864", "Si 5.775 1.923 8.864", "Si 3.850 1.924 10.226", "Si 0.000 5.773 10.226", "Si 3.849 5.773 10.227", "Si -0.001 1.924 10.227", "Si -0.001 -0.002 11.588", "Si 3.850 3.848 11.588", "Si 3.849 -0.001 11.588", "Si 0.000 3.849 11.588", "Si 1.924 -0.001 12.949", "Si 5.774 3.849 12.949", "Si 5.774 -0.001 12.949", "Si 1.925 3.848 12.949", "Si 1.925 1.923 14.311", "Si 5.774 5.773 14.311", "Si 1.924 5.774 14.310", "Si 5.774 1.924 14.310", "Si 3.849 1.923 15.672", "Si 0.000 5.773 15.672", "Si 3.849 5.774 15.672", "Si 0.000 1.924 15.672", "Si -0.001 -0.001 17.032", "Si 3.849 3.849 17.032", "Si 3.850 -0.002 17.034", "Si 0.000 3.848 17.034", "Si 1.923 -0.001 18.394", "Si 5.773 3.849 18.393", "Si 5.775 0.000 18.395", "Si 1.925 3.849 18.395", "Si 1.925 1.923 19.755", "Si 5.775 5.773 19.755", "Si 1.924 5.775 19.757", "Si 5.774 1.925 19.757", "Si 3.849 1.922 21.118", "Si -0.001 5.772 21.118", "Si 3.851 5.778 21.116", "Si 0.001 1.928 21.116", "Si -0.003 0.002 22.472", "Si 3.847 3.852 22.472", "Si 3.852 -0.001 22.485", "Si 0.003 3.849 22.485", "Si 1.917 -0.001 23.833", "Si 5.768 3.848 23.833", "Si 5.782 0.004 23.846", "Si 1.932 3.854 23.846", "Si 1.929 1.919 25.195", "Si 5.779 5.769 25.195", "Si 1.922 5.784 25.208", "Si 5.772 1.934 25.208", "Si 3.844 1.901 26.567", "Si -0.007 5.751 26.567", "Si 3.858 5.804 26.553", "Si 0.008 1.955 26.553", "Ge -0.032 0.011 27.934", "Ge 3.818 3.860 27.934", "Si 3.875 -0.005 27.949", "Si 0.025 3.845 27.950", "Ge 1.940 -0.030 29.343", "Ge 5.789 3.819 29.343", "Si 5.756 0.026 29.358", "Si 1.906 3.877 29.358", "Ge 1.954 1.942 30.748", "Ge 5.804 5.792 30.748", "Si 1.897 5.758 30.763", "Si 5.746 1.907 30.763", "Si 3.866 1.905 32.169", "Si 0.016 5.754 32.169", "Ge 3.832 5.799 32.154", "Ge -0.018 1.949 32.154", "Ge -0.024 -0.017 33.567", "Ge 3.826 3.833 33.566", "Si 3.870 0.018 33.569", "Si 0.020 3.867 33.569", "Ge 1.945 -0.023 34.973", "Ge 5.794 3.827 34.972", "Si 5.754 0.022 34.976", "Si 1.905 3.871 34.975", "Ge 1.948 1.946 36.379", "Ge 5.797 5.796 36.379", "Si 1.903 5.756 36.381", "Si 5.753 1.907 36.381", "Si 3.869 1.906 37.788", "Si 0.018 5.756 37.787", "Ge 3.828 5.797 37.785", "Ge -0.021 1.948 37.785", "Ge -0.023 -0.020 39.192", "Ge 3.827 3.830 39.192", "Si 3.869 0.020 39.192", "Si 0.019 3.870 39.192", "Ge 1.945 -0.021 40.598", "Ge 5.796 3.829 40.598", "Si 5.754 0.021 40.598", "Si 1.904 3.871 40.598", "Ge 1.945 1.948 42.004", "Ge 5.796 5.797 42.004", "Si 1.904 5.756 42.004", "Si 5.754 1.906 42.004", "Si 3.869 1.907 43.410", "Si 0.019 5.756 43.410", "Ge 3.827 5.797 43.410", "Ge -0.023 1.947 43.411", "Ge -0.022 -0.021 44.818", "Ge 3.828 3.829 44.817", "Si 3.868 0.021 44.815", "Si 0.018 3.871 44.815", "Ge 1.948 -0.020 46.224", "Ge 5.796 3.830 46.224", "Si 5.752 0.021 46.221", "Si 1.903 3.870 46.221", "Ge 1.945 1.949 47.629", "Ge 5.793 5.799 47.630", "Si 1.904 5.755 47.627", "Si 5.754 1.905 47.627", "Si 3.870 1.909 49.033", "Si 0.019 5.759 49.032", "Ge 3.825 5.792 49.036", "Ge -0.024 1.943 49.036", "Ge -0.018 -0.023 50.448", "Ge 3.832 3.826 50.448", "Si 3.865 0.022 50.433", "Si 0.016 3.872 50.433", "Ge 1.954 -0.016 51.854", "Ge 5.804 3.833 51.854", "Si 5.746 0.018 51.839", "Si 1.897 3.869 51.839", "Ge 1.939 1.957 53.259", "Ge 5.790 5.806 53.259", "Si 1.906 5.749 53.245", "Si 5.756 1.899 53.244", "Si 3.875 1.930 54.652", "Si 0.025 5.780 54.653", "Ge 3.818 5.765 54.668", "Ge -0.032 1.915 54.668"], "doped": ["Si 0.007 -0.027 0.703", "Si 3.857 3.823 0.703", "Si 3.842 0.026 0.689", "Si -0.007 3.876 0.690", "Si 1.928 0.008 2.067", "Si 5.778 3.858 2.067", "Si 5.772 -0.007 2.054", "Si 1.922 3.843 2.055", "Si 1.918 1.928 3.436", "Si 5.768 5.778 3.435", "Si 1.932 5.772 3.422", "Si 5.782 1.922 3.422", "Si 3.854 1.925 4.790", "Si 0.003 5.775 4.789", "Si 3.848 5.772 4.802", "Si -0.003 1.923 4.803", "Si 0.002 -0.005 6.164", "Si 3.853 3.846 6.164", "Si 3.850 0.001 6.162", "Si 0.000 3.852 6.163", "Si 1.927 -0.002 7.531", "Si 5.776 3.849 7.533", "Si 5.775 -0.005 7.531", "Si 1.926 3.847 7.529", "Si 1.925 1.922 8.896", "Si 5.775 5.772 8.903", "Si 1.927 5.771 8.897", "Si 5.777 1.921 8.896", "Si 3.851 1.921 10.262", "Si 0.004 5.771 10.267", "Si 3.849 5.771 10.269", "Si 0.002 1.921 10.264", "Si 0.004 -0.001 11.633", "Si 3.849 3.843 11.633", "Si 3.849 -0.001 11.633", "Si 0.004 3.844 11.633", "Si 1.926 0.002 13.006", "Si 5.776 3.844 12.996", "Si 5.776 -0.001 12.996", "Si 1.927 3.841 13.006", "Si 1.926 1.922 14.388", "Si 5.776 5.771 14.357", "Si 1.927 5.772 14.364", "Si 5.777 1.922 14.367", "Si 3.863 1.923 15.749", "Si -0.002 5.772 15.725", "Si 3.855 5.773 15.724", "Si -0.010 1.923 15.749", "Si -0.009 -0.015 17.104", "Si 3.862 3.862 17.104", "Si 3.862 -0.015 17.105", "Si -0.008 3.861 17.105", "Si 1.926 -0.008 18.450", "Si 5.776 3.878 18.493", "Si 5.777 -0.030 18.495", "Si 1.928 3.856 18.451", "Si 1.927 1.923 19.795", "Si 5.776 5.773 19.935", "Si 1.926 5.775 19.823", "Si 5.775 1.925 19.805", "Si 3.849 1.920 21.153", "Si 0.067 5.773 21.264", "Si 3.786 5.774 21.262", "Si 0.004 1.928 21.150", "Si 0.052 0.058 22.570", "Si 3.798 3.792 22.569", "Si 3.804 0.052 22.580", "Si 0.054 3.794 22.579", "Si 1.921 0.247 24.029", "Si 5.770 3.835 23.836", "Si 5.784 0.014 23.848", "Si 1.932 3.601 24.037", "C 1.927 1.919 25.178", "Si 5.780 5.768 25.179", "Si 1.924 5.781 25.189", "Si 5.773 1.933 25.194", "Si 3.589 1.904 26.336", "Si 0.007 5.748 26.533", "Si 3.848 5.802 26.519", "Si 0.259 1.946 26.328", "Ge 0.026 0.059 27.807", "Ge 3.766 3.806 27.806", "Si 3.814 0.049 27.817", "Si 0.089 3.789 27.818", "Ge 1.941 -0.036 29.280", "Ge 5.795 3.742 29.160", "Si 5.753 0.090 29.174", "Si 1.910 3.869 29.292", "Ge 1.956 1.936 30.677", "Ge 5.805 5.786 30.526", "Si 1.898 5.751 30.685", "Si 5.749 1.899 30.664", "Si 3.874 1.898 32.080", "Si -0.017 5.748 32.035", "Ge 3.867 5.791 32.021", "Ge -0.023 1.942 32.066", "Ge -0.038 -0.035 33.461", "Ge 3.841 3.837 33.463", "Si 3.886 0.000 33.464", "Si 0.006 3.872 33.464", "Ge 1.945 -0.043 34.860", "Ge 5.796 3.823 34.888", "Si 5.755 0.012 34.891", "Si 1.905 3.877 34.863", "Ge 1.948 1.939 36.265", "Ge 5.798 5.789 36.299", "Si 1.904 5.748 36.290", "Si 5.754 1.900 36.296", "Si 3.863 1.899 37.696", "Si 0.023 5.749 37.706", "Ge 3.826 5.791 37.704", "Ge -0.014 1.941 37.694", "Ge -0.019 -0.024 39.113", "Ge 3.824 3.821 39.112", "Si 3.866 0.016 39.112", "Si 0.023 3.862 39.112", "Ge 1.947 -0.025 40.528", "Ge 5.796 3.821 40.521", "Si 5.754 0.018 40.521", "Si 1.904 3.864 40.527", "Ge 1.946 1.942 41.940", "Ge 5.795 5.792 41.932", "Si 1.904 5.750 41.938", "Si 5.754 1.900 41.936", "Si 3.870 1.902 43.350", "Si 0.018 5.751 43.347", "Ge 3.829 5.792 43.348", "Ge -0.023 1.942 43.350", "Ge -0.023 -0.026 44.762", "Ge 3.828 3.825 44.762", "Si 3.869 0.016 44.759", "Si 0.018 3.867 44.759", "Ge 1.947 -0.024 46.173", "Ge 5.797 3.827 46.175", "Si 5.752 0.017 46.172", "Si 1.903 3.867 46.171", "Ge 1.944 1.946 47.586", "Ge 5.794 5.796 47.587", "Si 1.904 5.751 47.584", "Si 5.754 1.902 47.584", "Si 3.869 1.907 48.996", "Si 0.020 5.757 48.996", "Ge 3.825 5.791 48.999", "Ge -0.024 1.942 48.999", "Ge -0.019 -0.024 50.418", "Ge 3.830 3.825 50.418", "Si 3.865 0.020 50.403", "Si 0.015 3.870 50.403", "Ge 1.954 -0.016 51.830", "Ge 5.803 3.833 51.830", "Si 5.746 0.018 51.815", "Si 1.896 3.868 51.816", "Ge 1.940 1.956 53.242", "Ge 5.789 5.806 53.242", "Si 1.905 5.749 53.228", "Si 5.755 1.899 53.227", "Si 3.875 1.932 54.642", "Si 0.025 5.782 54.643", "Ge 3.817 5.766 54.657", "Ge -0.032 1.917 54.657"]}, "run_times": ["r²SCAN relaxation in our DFT code, 16 runs (160 to 320 atoms): 76 to 631 s each on 16 vCPUs (AMD EPYC, Intel Xeon).", "search of the dopant's sites with the learned potential PET-MAD (160 atoms): 372 s on 16 vCPUs (Intel Xeon).", "r²SCAN single point in our DFT code, 23 runs (2 to 160 atoms): 4 to 330 s each on 16 vCPUs (AMD EPYC).", "HSE06 single point in our DFT code, 5 runs (160 atoms): 156 to 185 s each on 32 vCPUs (AMD EPYC).", "HSE06 single point in our DFT code, 7 runs (2 to 160 atoms): 7 to 145 s each on 16 vCPUs (AMD EPYC).", "r²SCAN single point in our DFT code, 4 runs (320 atoms): 124 to 244 s each on 32 vCPUs (AMD EPYC).", "r²SCAN band edges of a bulk crystal in our DFT code, 4 runs (2 to 8 atoms): 4 to 14 s each on 16 vCPUs (AMD EPYC).", "HSE06 band edges of a bulk crystal in our DFT code, 2 runs (2 to 8 atoms): 6 to 22 s each on 16 vCPUs (AMD EPYC)."]}